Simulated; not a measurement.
{"formula": "MgFeSi2O6", "space_group": "C2/c", "property": "lattice thermal conductivity", "of": {"temperature_K": 300}, "method": {"name": "harmonic phonons by finite displacements in r²SCAN+U", "program": "Our DFT code for the forces and phonopy 4.13 for the interpolation, with our own scripts for the force constants and sums", "known_error": "In our tests of r²SCAN, 11 of 136 crystals with a measured structure had an imaginary mode, and in 7 crystals whose lowest mode was at 20i to 73i cm⁻¹, VASP's lay within 9 cm⁻¹ of it."}, "notes": ["Wavevectors q are in the reciprocal axes of the conventional cell.", "The remaining notes are on the crystal's structure and ground state.", "In our tests on oxides, the gap in r²SCAN with a U missed measured ones by 0.5 eV on average, and was about as often too wide as too narrow.", "r²SCAN+U can choose the wrong magnetic order, or give one to a crystal that really has none."], "caution": "The crystal's structure or ground state is in some doubt; see the notes after the results.", "structure": {"cell": {"a": 10.073, "b": 8.881, "c": 5.358, "beta": 112.02}, "sites": [["Mg", "4e", 0, 0.2614, 0.25], ["Fe", "4e", 0, 0.9031, 0.25], ["Si", "8f", 0.2063, 0.4117, 0.6959], ["O", "8f", 0.1184, 0.2582, 0.6494], ["O", "8f", 0.121, 0.096, 0.1765], ["O", "8f", 0.1523, 0.5288, 0.8779]], "relaxed_in": "r²SCAN+U (U = 2.5 eV on Fe)", "starting_structure": "a calculated one from the Materials Project"}, "values": {"conductivity_W_per_m_K": null}, "ground_state": {"method": "r²SCAN+U", "program": "our DFT code", "energy_above_hull_meV_per_atom": 32, "magnetic_order": "antiferromagnetic"}, "notes_on_the_results": {"notes": ["No conductivity was calculated, since the Boltzmann equation needs every phonon to be real.", "There are imaginary modes at 1 of the 6 wavevectors that were calculated. The lowest calculated mode is 67i cm⁻¹ at the zone-boundary point q = (1, 0, 0). It has 81% of its kinetic energy on O. O moves furthest. So the crystal would distort at 0 K, unless zero-point motion prevents it. Heat can make such a structure stable, which harmonic phonons can't show.", "The remaining notes are on the crystal's structure and ground state.", "The crystal's relaxation moved far from the starting structure.", "The crystal lies 32 meV per atom above another structure of this formula, one from the Materials Project in space group Pbca."]}, "run_times": {"this_property": ["Our DFT code, r²SCAN+U single point, 139 runs (spin-polarised): from 33 s (40 atoms, 48 k-points) to 5.4 min (80 atoms, 24 k-points) on 16 vCPUs, summing to 5.1 h.", "Our DFT code, PBEsol+U single point, 3 runs (40 atoms, spin-polarised): from 17 s (24 k-points) to 51 s (96 k-points) on 4 vCPUs, summing to 1.9 min.", "Our DFT code, PBEsol+U search for the lowest filling of the orbitals (40 atoms, 6 k-points, spin-polarised, light settings): 77 s on 4 vCPUs (Intel Xeon).", "Our DFT code, PBEsol+U relaxation (40 atoms, 24 k-points, spin-polarised, 6 steps): 38 s on 4 vCPUs (Intel Xeon 6975P-C).", "Our DFT code, PBEsol+U single point with band energies (40 atoms, 96 k-points, bands at 46 k-points, spin-polarised): 34 s on 16 vCPUs (AMD EPYC).", "Our DFT code, PBEsol+U single point with band energies (40 atoms, 96 k-points, bands at 10 k-points, spin-polarised): 90 s on 4 vCPUs (Intel Xeon).", "Our DFT code, PBEsol+U DFPT permittivity and Born charges with their ground state (40 atoms, 45 k-points, 96-point k-mesh for the field's response in a reduced basis, spin-polarised): 7.8 min on 16 vCPUs (AMD EPYC).", "phonopy, phonon spectrum and thermal properties from given force constants (20 atoms): 17 s on 4 vCPUs (Intel Xeon).", "phonopy, phonon density of states from given force constants (20 atoms): 6 s on 4 vCPUs (Intel Xeon).", "Together these used 84 vCPU-hours."]}}